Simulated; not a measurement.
{"formula": "Cd5TeS4", "space_group": "I-4m2", "property": "point defect", "of": {"defect": "S vacancy", "site": ["S", "4f", 0, 0.5, 0.6418]}, "method": {"name": "HSE06 supercell at one k-point, with the atoms held where r²SCAN+rVV10 left them after a search in PBEsol, and corrected for its size", "program": "VASP 6.6.1, with our DFT code for the band gap and the permittivities, and pydefect 0.10.1 for the correction", "known_error": "Seven anion vacancies' levels were 0.5 eV from measured ones on average."}, "notes": ["Charges from +2 to −2 were calculated, in a supercell of 50 atoms whose images lie 9.5 Å apart. There, at one mean-value k-point, away from Γ, VASP relaxed 14 defect structures with PBEsol, and then, with r²SCAN+rVV10, the best at each charge that the defect held. A relaxation stops, often at its first step in the second functional, once it is predicted to gain under 4 meV more in the first or 8 meV in the second, and that gain is counted. One that runs out of steps may have up to 50 meV left. The size correction (after Kumagai and Oba) uses a static permittivity of 9.4 to 9.6 by axis. Of two sites it is on the one that is lowest at a charge of +2, by 0.24 eV in PBEsol. Its other charges were started only there, and on another site its levels may differ.", "The remaining notes are on the crystal's structure and ground state.", "Without spin–orbit coupling, a narrow gap in r²SCAN+rVV10 of a compound of Sb, Te, Hg or Tl can be too wide as well as too narrow.", "With spin–orbit coupling a gap in r²SCAN+rVV10 is usually too narrow, so it needn't be nearer the real one than the gap without."], "caution": "The crystal's structure or ground state is in some doubt; see the notes after the results.", "structure": {"cell": {"a": 4.256, "c": 29.538}, "sites": [["Cd", "2a", 0, 0, 0], ["Cd", "4e", 0, 0, 0.1896], ["Cd", "4e", 0, 0, 0.4056], ["Te", "2c", 0, 0.5, 0.25], ["S", "4f", 0, 0.5, 0.0472], ["S", "4f", 0, 0.5, 0.6418]], "relaxed_in": "r²SCAN+rVV10", "starting_structure": "a calculated one from the Materials Project"}, "values": {"host_band_gap_eV": 1.38, "stable_charges": [2, 0], "transition_levels": [{"charges": "+2/0", "above_valence_band_eV": 0.76, "below_conduction_band_eV": 0.62}]}, "ground_state": {"method": "r²SCAN+rVV10", "program": "our DFT code", "energy_above_hull_meV_per_atom": 23, "magnetic_order": "none"}, "notes_on_the_results": {"notes": ["VASP then ran HSE06 on four of the defect's structures and on the perfect cell, with the atoms held. Those are the states that were stable in r²SCAN or might become so, and the hybrid hasn't tested any other charge. The valence-band top is the perfect cell's highest level, moved by r²SCAN's step from its k-point to the true top, and the gap of 1.4 eV is HSE06's by our DFT code. These values leave out spin–orbit coupling, which narrows the ground state's gap by 0.15 eV.", "As the Fermi level rises through the gap, the defect's charge goes from +2 to 0. (+2/0) lies 0.76 eV above the valence-band top and 0.62 eV below the conduction-band bottom. It takes more than one electron at once (negative U), and there the charge +1 lies 0.54 eV higher by a hydrogen-like estimate. No negative state was found to be stable in the gap (though the crossing (0/−1) lies only 0.48 eV inside the conduction band).", "Counting from the valence-band top, the study from r²SCAN+rVV10's energies, in the same gap, has (+2/0) at 0.51 eV.", "At a charge of +2, its 4 nearest Cd (at first 2.55 Å away) move by 0.6 to 0.9 Å outwards. At a charge of 0, its 4 nearest Cd (at first 2.55 Å away) move by up to 0.8 Å outwards and 0.8 Å inwards.", "The remaining notes are on the crystal's structure and ground state.", "Learned potentials relaxed some other structures of this formula and put them higher, and DFT didn't calculate them, so one may still be lower."]}, "run_times": {"this_property": ["Our DFT code, r²SCAN single point, 2 runs (10 atoms): 16 s (49 k-points) and 19 s (144 k-points) on 4 vCPUs.", "Our DFT code, r²SCAN single point with band energies, 2 runs (10 atoms, 100 k-points): 25 s (bands at 16 k-points) and 37 s (bands at 75 k-points) on 4 vCPUs (AMD EPYC).", "Our DFT code, HSE06 single point with band energies (10 atoms, 81 k-points, bands at 1 k-point): 1.8 min on 16 vCPUs (Intel Xeon).", "Our DFT code, r²SCAN single point with band energies (10 atoms, 81 k-points, bands at 4 k-points): 7 s on 4 vCPUs (AMD EPYC 9R45).", "Our DFT code, r²SCAN DFPT Γ-point phonons, permittivity and Born charges with their ground state (10 atoms, 100 k-points, 675-point k-mesh for the density and further k-points of its own for the field's response): 9 s on one H100 GPU.", "pydefect, finite-size charge corrections, 18 runs: 2 to 3 s each on 4 vCPUs, summing to 42 s.", "Its runs, timed or not, include those on the perfect crystal, and the semilocal search for the defect's structures."]}}